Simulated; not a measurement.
{"formula": "Ti4GeSi7", "space_group": "I2_12_12_1", "property": "core-level shift in X-ray photoemission", "of": {"line": "Ti 2p", "reference": "titanium, in space group 194"}, "method": {"name": "r²SCAN without spin–orbit coupling, with a core electron lifted to the Fermi level on one atom in a supercell of 24 atoms, and the valence electrons relaxed (ΔSCF). Our own script subtracts the reference crystal's result", "program": "VASP 6.6.1", "known_error": "In our tests on 43 lines of metals it missed the measured shifts by 0.3 eV on average, and Pd's and Pt's in intermetallics were about 0.6 too high."}, "notes": ["The sites of Ti are numbered as the structure lists them, and a value without a site is the mean over its atoms.", "A positive shift is a higher binding energy than the reference's. The initial-state part is from the level's depth in the ground state, and the screening part is positive where the hole is screened less well than in the reference. Satellites, vibrations and surfaces are left out.", "The level's depth is from the crystal's own cell, and the screening part from two runs of the supercell with the same settings, with the hole and without. There the hole's atom is a species of its own, and the others may have softer PAW files.", "The reference was calculated at its measured structure."], "structure": {"cell": {"a": 8.28, "b": 8.553, "c": 9.618}, "sites": [["Ti", "4a", 0.2494, 0, 0.25], ["Ti", "4b", 0.25, 0.5006, 0], ["Ti", "4c", 0, 0.25, 0.3747], ["Ti", "4c", 0, 0.25, 0.8766], ["Ge", "4a", 0.5862, 0, 0.25], ["Si", "4a", 0.9164, 0, 0.25], ["Si", "8d", 0.0894, 0.0015, 0.0031], ["Si", "8d", 0.1624, 0.2509, 0.1257], ["Si", "8d", 0.1633, 0.2461, 0.6218]], "relaxed_in": "r²SCAN", "starting_structure": "an ordered model of a disordered alloy, made by putting other elements into a structure from the Materials Project or the Crystallography Open Database and relaxing it with the learned potential PET-OMat"}, "values": {"binding_energy_from_the_fermi_level_eV": 453.48, "binding_energy_shift_eV": -0.32, "initial_state_part_eV": -0.52, "screening_part_eV": 0.2, "binding_energy_from_the_fermi_level_by_site_eV": {"Ti1": 453.44, "Ti2": 453.51, "Ti3": 453.48, "Ti4": 453.5}, "binding_energy_shift_by_site_eV": {"Ti1": -0.36, "Ti2": -0.29, "Ti3": -0.32, "Ti4": -0.3}, "initial_state_part_by_site_eV": {"Ti1": -0.58, "Ti2": -0.48, "Ti3": -0.54, "Ti4": -0.49}, "screening_part_by_site_eV": {"Ti1": 0.22, "Ti2": 0.19, "Ti3": 0.22, "Ti4": 0.19}, "counted_from": "the Fermi level", "reference_counted_from": "the Fermi level"}, "ground_state": {"method": "r²SCAN", "program": "our DFT code", "energy_above_hull_meV_per_atom": 45, "magnetic_order": "none"}, "run_times": {"this_property": ["VASP, r²SCAN ground state with its core levels, 2 runs: 37 s (2 atoms, 6,776 k-points) and 9.4 min (24 atoms, 288 k-points) on 16 vCPUs (AMD EPYC).", "VASP, r²SCAN ΔSCF core-level binding energy from a ground state and a core-hole run, 5 runs (4×4×4 k-mesh): from 2.7 min (24 atoms) to 8.3 min (36 atoms) on 16 vCPUs, summing to 21 min.", "Together these used 8.2 vCPU-hours.", "Its runs, timed or not, include those on its reference."]}}